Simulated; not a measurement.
{"formula": "Nb2Co2Pt", "space_group": "P4/mbm", "property": "optical response and colour of a metal", "method": {"name": "r²SCAN", "program": "dft", "known_error": "In our tests on 21 metals, its reflectance near 633 nm missed the measured one by 4 percentage points in the median, but by 19 to 28 in copper, TiN and AuAl₂, and in an earlier test by 38 in VN."}, "notes": ["The spectrum is that of independent particles, without local fields or spin–orbit coupling. The free electrons' damping isn't calculated, but taken as 0.1 eV. The transitions between bands are smeared by 0.1 eV, and their lifetimes, which would smooth peaks and dips, are left out.", "A reflectance is a flat surface's at normal incidence, and the colour is that of its mirror reflection in daylight. They and ε are means over polarisations. The film is free-standing and has that mean ε, and the sunlight is AM1.5G. The sphere is far smaller than the wavelength, and a value for a range is a mean over photon energy. The dip is the lowest clear local minimum from 390 to 750 nm, and its place is only rough.", "These are the figures of the magnetic order that is given, and can change much with that order. The plasma energy and colour can be far off if the moments are false.", "The lowest plasmon is taken as the first energy at which ε₁ rises through zero with an ε₂ under 2, or under 5 if that zero is sharp. The strongest peak of energy loss can lie far higher. Over 8 eV ε₁ often grazes zero, so the plasmon can be many eV wide, and another zero could have counted. Its energy hasn't been tested against measurement.", "The remaining notes are on the crystal's structure and ground state.", "r²SCAN puts the magnetic metals Cr, Fe and Co too low in energy beside many of their compounds, so one that has been made can seem unstable, most of all where that element is among its competing phases.", "r²SCAN can give a metal moments that are too large, or that the real one lacks, and can choose the wrong order."], "values": {"unscreened_plasma_energy_of_free_electrons_eV": 2.87, "least_unscreened_plasma_energy_over_polarisations_eV": 2.31, "polarisation_of_plasmon_and_onset": "along c", "lowest_plasmon_eV": 14.42, "interband_onset_eV": null, "reflectance_percent": {"450 nm": 57, "550 nm": 54, "633 nm": 56, "650 nm": 56}, "permittivity_at_633_nm": {"ε1": 10, "ε2": 29}, "dip_in_reflectance": {"wavelength_nm": 560, "reflectance_percent": 54}, "interband_ε2": {"0.5 eV": 53, "0.75 eV": 50, "1 eV": 40, "1.25 eV": 35, "1.5 eV": 28, "2 eV": 28, "3 eV": 30, "5 eV": 12}, "colour_CIELAB": {"L*": 79, "a*": 2, "b*": -2, "C*": 3}, "sunlight_absorbed_by_an_opaque_piece_percent": 42, "daylight_through_a_10_nm_film_percent": 16, "width_of_hyperbolic_range_eV": 0.0, "absorption_of_a_small_sphere_in_water_um2_per_um3": {"400 to 700 nm": 7.6, "700 to 1350 nm": 3.6}, "mean_interband_ε2_from_800_to_2500_nm": 40}, "structure": {"cell": {"a": 6.866, "c": 3}, "sites": [["Nb", "4g", 0.1726, 0.6726, 0], ["Co", "4h", 0.3713, 0.8713, 0.5], ["Pt", "2b", 0, 0, 0.5]], "relaxed_in": "r²SCAN", "starting_structure": "a calculated one from the Open Quantum Materials Database"}, "ground_state": {"method": "r²SCAN", "program": "dft", "energy_above_hull_meV_per_atom": 21, "magnetic_order": "antiferromagnetic"}, "notes_on_the_results": {"notes": ["The free electrons' plasma energy is 2.87 eV (2.3 across c and 3.8 along c). The plasmon is given for light polarised along c, where the crystal conducts best. That polarisation's ε₁ first rises through zero at 1.11 eV, but with an ε₂ of 36 that is too damped to count as a plasmon. The lowest zero that is sharp, or has little loss, is the plasmon at 14.42 eV.", "For light polarised along c, the ε₂ of the transitions between bands is already over 1 at 0.3 eV, the lowest energy that is looked at, so no onset is given. A clear window, in which it stays under 1 just above the plasmon, is looked for only where the plasmon lies under 5 eV.", "The absorption of a small sphere of it in water has no strong, clear peak between 0.5 and 5 eV, but rises to 39 μm² per μm³ by 5 eV. The sphere's plasmon needs ε₁ near −3.5 and a small ε₂.", "From 0.3 eV, the lowest energy that is looked at, to 1.10 eV, ε₁ is negative for one polarisation and positive for another, and that is the widest of several such stretches. But to count as hyperbolic it has to be larger in size than ε₂ in both, and no such range is 0.05 eV wide. Within that stretch it comes nearest at 0.49 eV, where ε is 23 + 48i across c and −40 + 86i along c."]}, "run_times": {"this_property": ["r²SCAN single point with independent-particle optics (10 atoms, 600 k-points, 300-point k-mesh for the optics, 175 bands, k·p interpolation between the k-points, spin-polarised): 1.8 min on 16 vCPUs (AMD EPYC)."]}}